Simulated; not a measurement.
{"formula": "Fe2CoSn3", "space_group": "Cmmm", "property": "relaxed structure and formation energy", "method": {"name": "r²SCAN", "program": "dft", "known_error": "On magnetic metals in our tests, it missed measured formation enthalpies by 0.08 eV per atom and volumes by 2% on average. Its competing phases and elements may have used one too. Put on one zero, their energies agreed within 0.13 meV per atom in nine of ten, but about one magnetic run in fifty ended in another state."}, "notes": ["A learned potential took the relaxation's first steps, and DFT finished it. No distortion of lower symmetry was looked for, except any that an order of spins or orbitals brings, so the crystal may be unstable against one.", "The values with spin–orbit coupling rest on a further run, with no atom moved and the spins started along c. All the others leave it out.", "The hull is built from a list of measured and predicted phases of these elements, in the same method. Most of those were relaxed by a learned potential and then loosely by DFT, which in a few left the potential's cell as it was.", "In our tests the cohesive energies of 22 transition metals missed by 0.4 eV per atom on average, and a compound carries its elements' errors in proportion.", "The states at the Fermi level are averaged over about 0.1 eV.", "A label such as Sn1 counts that element's sites, in the structure's order.", "Our list of phases has no other structure of this formula, so none was compared.", "r²SCAN puts the magnetic metals Cr, Fe and Co too low in energy beside many of their compounds, so one that has been made can seem unstable, most of all where that element is among its competing phases. In our tests, the formation energies of CoSb, Co₂P, Zr₂Co, HfCo₂, FeGe, FeSi and Cr₃Si lay about 0.1 to 0.2 eV per atom above measured ones, but those of Pt's alloys with Cr or Fe (CrPt₃, FePt, FePt₃ and Fe₃Pt) lay about as far below. r²SCAN puts grey tin, the reference for Sn, about 0.1 eV per atom too far below white tin, the metal (against the real difference in Mehl et al., arXiv:2010.07168). So a metal's formation energy can be about 0.1 eV too high for each Sn atom, as our fit to measured intermetallics also finds, with a wide scatter. That changes its energy above the hull only where elemental Sn is a competing phase.", "r²SCAN can give a metal moments that are too large, or that the real one lacks, and can choose the wrong order."], "values": {"formation_energy_eV_per_atom": 0.085, "energy_above_hull_meV_per_atom": 167, "cohesive_energy_eV_per_atom": 3.89, "band_gap_eV": 0.0, "states_at_fermi_level_per_eV_per_atom": 0.56, "unenhanced_sommerfeld_coefficient_mJ_per_K2_per_mol_of_atoms": 1.31, "density_g_per_cm3": 7.99, "volume_Å3_per_atom": 18.25, "magnetic_order": "ferromagnetic", "kind_of_order_is_decided_in_this_method": true, "net_moment_μB_per_formula_unit": 6.65, "formation_energy_with_spin_orbit_eV_per_atom": 0.086, "band_gap_with_spin_orbit_eV": 0.0, "states_at_fermi_level_with_spin_orbit_per_eV_per_atom": 0.57, "dimensions_of_bonding": 3, "is_polar": false, "nearest_neighbours_Å": {"Co–Sn": 2.65, "Fe–Fe": 2.65, "Fe–Sn": 2.65}, "neighbours": {"Fe": "2 Fe at 2.65 Å, 2 Co at 2.65 Å and 6 Sn (2 at 2.65 and 4 at 2.72 Å)", "Co": "6 Sn (2 at 2.65 and 4 at 2.73 Å) and 4 Fe at 2.65 Å", "Sn1": "2 Co at 2.65 Å and 4 Fe at 2.65 Å", "Sn2": "4 Fe at 2.72 Å, 2 Co at 2.73 Å and 3 Sn (2 at 3.05 and 1 at 3.08 Å)"}, "lowest_mixture_of_other_formulas": [{"formula": "Sn", "share_of_atoms": 0.5}, {"formula": "Fe5Co3", "space_group": "Im-3m", "share_of_atoms": 0.267, "formation_energy_eV_per_atom": -0.182, "structure_is_from": "the Materials Project"}, {"formula": "Fe5Co2", "space_group": "R-3m", "share_of_atoms": 0.233, "formation_energy_eV_per_atom": -0.146, "structure_is_from": "Alexandria"}], "energy_above_that_mixture_meV_per_atom": 167}, "structure": {"cell": {"a": 5.29, "b": 9.184, "c": 4.507}, "sites": [["Fe", "4e", 0.25, 0.25, 0], ["Co", "2a", 0, 0, 0], ["Sn", "2b", 0.5, 0, 0], ["Sn", "4j", 0, 0.1674, 0.5]], "relaxed_in": "r²SCAN", "before_relaxation": {"source": "a calculated one from the Open Quantum Materials Database", "space_group": "Cmmm", "cell": {"a": 5.174, "b": 9.367, "c": 4.333}, "sites": [["Fe", "4e", 0.25, 0.25, 0], ["Co", "2a", 0, 0, 0], ["Sn", "2b", 0.5, 0, 0], ["Sn", "4j", 0, 0.163, 0.5]]}}, "notes_on_the_results": {"notes": ["The formation energy is relative to ferromagnetic bcc Fe, ferromagnetic fcc Co (lower in r²SCAN than its usual form) and grey Sn.", "The relaxed crystal is itself among the listed phases, one from OQMD."]}, "run_times": {"relaxation_and_ground_state": ["The learned potential PET-OMat, first guess at the structure, which DFT may not use (6 atoms): 8 s on 4 vCPUs (AMD EPYC).", "r²SCAN single point, 13 runs: from 7 s (6 atoms, 96 k-points, spin-polarised) to 40 s (12 atoms, 160 k-points, spin-polarised, light settings) on 4 vCPUs, summing to 5.3 min.", "r²SCAN single point (12 atoms, 160 k-points, spin-polarised, light settings): 11 s on 16 vCPUs (Intel Xeon).", "r²SCAN relaxation (6 atoms, 360 k-points, spin-polarised, 7 steps): 25 s on 4 vCPUs (Intel Xeon 6975P-C).", "r²SCAN relaxation, 3 runs (spin-polarised): from 14 s (6 atoms, 768 k-points, 5 steps) to 20 s (12 atoms, 180 k-points, 7 steps) on 16 vCPUs, summing to 48 s.", "r²SCAN relaxation (12 atoms, 180 k-points, spin-polarised, 7 steps): 5 s on one H100 GPU.", "r²SCAN single point (6 atoms, 300 k-points, spin-polarised, light settings): 3.7 min on 4 vCPUs (Intel Xeon 6975P-C).", "r²SCAN single point with band energies (6 atoms, 768 k-points, bands at 315 k-points, spin-polarised): 69 s on 4 vCPUs (Intel Xeon 6975P-C).", "r²SCAN single point with density of states (6 atoms, 216 k-points, 1,728-point k-mesh for the density of states, spin-polarised): 22 s on 4 vCPUs (Intel Xeon 6975P-C).", "r²SCAN+SOC single point with density of states (6 atoms, 216 k-points, 1,728-point k-mesh for the density of states): 92 s on 16 vCPUs (Intel Xeon).", "Together these used 85 vCPU-minutes and 5 s of an H100."]}}